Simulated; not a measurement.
{"formula": "CrMnFe", "space_group": "P-3m1", "property": "orbital make-up of the electronic states", "method": {"name": "r²SCAN, with Löwdin's projections of the states", "program": "our DFT code", "known_error": "In our tests on 61 crystals, our DFT code and VASP agreed within 0.05 eV on a centre and 1 point on a share nine times in ten, but another choice of orbitals often changes a share by 10 to 60% of itself, and typically moves a centre by 0.1 eV, or by 0.3 for an early metal's d and 0.7 for a metal's p."}, "notes": ["Our DFT code projects the states on free atoms' orbitals, made orthogonal by Löwdin's method, and our own script averages over energy, so counts and shares are approximate.", "A shell's centre is the mean energy of the middle 80% of its filled states, over all its element's atoms, and its marks are the means around their 10% and 90% points. Its count includes its share of the bonds, so a formally empty shell has one too.", "Energies are from the Fermi level, and states are counted down to −12 eV, or −17 for Cr 3d. A shell may have gaps between its marks, so its centre is a mean and needn't be a level. Weight in a distant band can pull a mark far out, and the centre too.", "Densities of states are of both spins, and are converged to about 5%, except beside narrow peaks and in dips. Those at the Fermi level are averaged over about 0.1 eV, so beside a steep edge they take in its tail.", "The rest of the states lies in shells that aren't named, such as most elements' outer s, or in no orbital, as between the atoms. Most metals' empty p shells aren't projected on, so their neighbours' counts and shares take in part of that weight.", "The remaining notes are on the crystal's structure and ground state.", "r²SCAN puts the magnetic metals Cr, Fe and Co too low in energy beside many of their compounds, so one that has been made can seem unstable, most of all where that element is among its competing phases.", "r²SCAN can give a metal moments that are too large, or that the real one lacks, and can choose the wrong order.", "r²SCAN's large moments on Mn made several metals' volumes over 5% too large in our tests."], "values": {"filled_shells": {"Cr 3d": {"electrons_per_atom": 5.1, "centre_eV": -2.5, "lower_mark_eV": -4.1, "upper_mark_eV": -0.9}, "Mn 3d": {"electrons_per_atom": 5.7, "centre_eV": -2.6, "lower_mark_eV": -4.3, "upper_mark_eV": -0.9}, "Fe 3d": {"electrons_per_atom": 6.8, "centre_eV": -2.3, "lower_mark_eV": -4.3, "upper_mark_eV": -0.6}}, "states_at_the_fermi_level_per_eV_per_atom": 0.97, "mean_states_per_eV_per_atom_in_ranges_from_the_fermi_level": {"−1.5 to 0 eV": 1.09, "−0.3 to 0 eV": 0.8, "0 to 0.3 eV": 0.81, "0 to 1.5 eV": 0.86}, "shares_at_the_fermi_level_percent": {"Cr 3d": 33, "Mn 3d": 24, "Fe 3d": 22, "the rest": 20}, "states_at_the_fermi_level_per_eV_per_atom_of_its_element": {"Cr 3d": 0.96, "Mn 3d": 0.71, "Fe 3d": 0.65}}, "structure": {"cell": {"a": 4.085, "c": 5.233}, "sites": [["Cr", "2d", "1/3", "2/3", 0.0854], ["Mn", "2c", 0, 0, 0.2476], ["Fe", "2d", "1/3", "2/3", 0.5698]], "relaxed_in": "r²SCAN", "starting_structure": "a calculated one from the Alexandria database"}, "ground_state": {"method": "r²SCAN", "program": "our DFT code", "energy_above_hull_meV_per_atom": 104, "magnetic_order": "antiferromagnetic"}, "notes_on_the_results": {"notes": ["Within 1.5 eV of the Fermi level the density of states, per eV and atom and averaged over about 0.1 eV, is highest (1.89) at +1.40 eV. Within 1.5 eV of the Fermi level it is lowest (0.26) at +0.70 eV."]}, "run_times": {"this_property": ["Our DFT code, r²SCAN single point with density of states (12 atoms, 400 k-points, 2,527-point k-mesh for the density of states, spin-polarised): 51 s on 16 vCPUs (Intel Xeon)."]}}